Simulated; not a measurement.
{"step": "SiBr2Cl* → SiBrCl* + Br*", "face": "tetragonal MoSi₂(112)", "about": "Part of a network of reactions for the thermal atomic layer deposition of MoSi2 on itself. The slab was cut from the crystal at rev-vdW-DF2's lattice (a = 3.215, c = 7.867 Å), and is 8.3 Å thick, with its lowest 57% of atoms held and Si outermost. In rev-vdW-DF2 it had the lowest surface energy of 19 endings of 9 low-index faces that aren't polar, each in its smallest cell, at chemical potentials midway between those of the film's equilibria with its two neighbouring solids. In rev-vdW-DF2's tests of this slab with Cl, CO and an adatom, a finer k-mesh than the energies' moved an energy of adsorption by up to 0.02 eV (1.8%), a wider cell (where the site was the same) by 0.03 eV (2.3%), and more held layers by 0.09 eV (7.4%), where the percentages are of those energies' mean size. Its outer atoms shift off their symmetric places, in patterns that lie within 0.02 eV a cell of one another. The film is taken to be this form of the crystal, though it may grow in another, or be amorphous.", "method": "Plane-wave PAW DFT in our DFT code. rev-vdW-DF2 made the structures and vibrations, from starts that learned potentials proposed, and r²SCAN+rVV10, optB88-vdW and RPBE are single points on those structures. optB88-vdW is close kin to rev-vdW-DF2, so their agreement shows little, and RPBE has no dispersion, so it binds large fragments too weakly. A star marks what is adsorbed. Each fragment is alone in its cell on a clean face, where a film that grows is crowded and rough. Energies are electronic, with no zero-point energy unless they say so. The slab is Mo24Si60, with its lowest 48 atoms held, in a cell of 1.24 nm² by 25 Å, with a dipole correction. Its k-mesh is 2×2 shifted for structures and 3×3 for energies, which are extrapolated from a Gaussian smearing of 0.2 eV. Each energy had a search for lower electronic states. rev-vdW-DF2's also tested for a magnet, and the other methods have spin only where it found one. Wavenumbers are with the slab held still, so by the reduced mass the stretch of a bond to one of its atoms is too low, by up to about half where that atom is much the lighter. Reactants and products are each at their lowest found, and apart, from runs that aren't among those timed here. Atoms count as bonded within 1.22 times the sum of their covalent radii plus 0.1 Å, and hollows of different stacking aren't told apart.", "search": "The learned potential PET-MAD began 18 scans and 40 guesses with the bonds half made, and refined the lowest, which it also tried at 24 other places. Another learned potential climbed from 32 copies of the lowest tops. DFT tried 1 of the lowest paths, and a lower one may exist. Moves between sites and conformers are taken to be faster than the step. One calculator jumped between all these structures, which is the likely cause of any warning on its trajectory's energy.", "known_errors": ["Against 15 barriers of small molecules on Ru, Rh, Ir and NiAl, derived from measurements (three are those of functionals that match molecular beams, one of them RPBE), the mean absolute error was 0.41 eV (46% of the mean size) in rev-vdW-DF2, 0.50 (55%) in r²SCAN+rVV10, 0.35 (39%) in optB88-vdW and 0.16 (18%) in RPBE. On average rev-vdW-DF2 put the 7 from the gas 0.56 eV (77%) too low, the 5 splittings on the surface 0.29 eV (31%) too low and the 3 recombinations 0.28 eV (22%) too high. In rev-vdW-DF2, 29 differences between them of over 0.2 eV (0.87 on average) were 58% off, and 86% had the right sign. So rev-vdW-DF2 missed our pass mark (0.2 eV and 25%, with differences under 50% off and 85% right in sign). RPBE met it. Trends between faces are barely tested. No measured case had a halogen, a precursor or a large ligand, or was on Mo or a silicide.", "A random 162 steps were searched again on PET-MAD alone, about three times as hard and from another seed. In rev-vdW-DF2 its top was over 0.1 eV lower (about 14% of a typical barrier) in 24, and that much higher in 11. Only 10 of the lower ones were converged saddles that lead to the products, and those were at most 0.5 eV lower.", "As a test of the program alone, VASP made r²SCAN+rVV10 single points on the same structures for 1099 steps of smaller fragments without spin. Its barriers differed from our DFT code's by a mean 0.004 eV (0.6% of their mean size), and by at most 0.03."], "outcome": "The top is a saddle that was converged on DFT's forces, with a negative curvature along its mode. DFT relaxations from its two sides gave the structures before and after it. Those could stop at 0.05 eV/Å, so either may be a shelf and no true minimum.", "top_above_the_reactants_eV": {"rev-vdW-DF2": 0.1, "r²SCAN+rVV10": 0.18, "optB88-vdW": 0.23, "RPBE": 0.45, "range": "0.35 eV, 146% of their mean size (0.13 eV without RPBE)"}, "reaction_energy_eV": {"rev-vdW-DF2": -0.39, "r²SCAN+rVV10": -0.42, "optB88-vdW": -0.32, "RPBE": -0.22, "range": "0.20 eV, 59% of their mean size (0.10 eV without RPBE)", "signs": "agree"}, "rates": {"about": "By transition-state theory, at kT/h over the highest in free energy of the top and the two sides, with no tunnelling, diffusion or count of equivalent paths. Where two fragments meet, a constant is per site, and is to be multiplied by both coverages. The adsorbate's atoms vibrate harmonically on a rigid slab, with imaginary modes and those under 50 cm⁻¹ raised to that, which understates the entropy of what is loosely bound.", "°C": [200, 300, 400], "forward": {"rev-vdW-DF2_zero_point_change_to_the_top_eV": -0.02, "rev-vdW-DF2_prefactor_over_the_top_at_300_°C_per_s": "2.0e+12", "log10_rate_constant_per_s": {"rev-vdW-DF2": [11.4, 11.6, 11.7], "r²SCAN+rVV10": [10.6, 10.9, 11.1], "optB88-vdW": [10.1, 10.5, 10.8], "RPBE": [7.7, 8.5, 9.1], "range": [3.7, 3.1, 2.6], "range_without_RPBE": [1.3, 1.1, 0.9]}}, "backward": {"rev-vdW-DF2_zero_point_change_to_the_top_eV": -0.01, "rev-vdW-DF2_prefactor_over_the_top_at_300_°C_per_s": "1.5e+12", "log10_rate_constant_per_s": {"rev-vdW-DF2": [7.1, 8.0, 8.6], "r²SCAN+rVV10": [5.9, 7.0, 7.8], "optB88-vdW": [6.4, 7.5, 8.2], "RPBE": [5.2, 6.4, 7.3], "range": [1.9, 1.6, 1.3], "range_without_RPBE": [1.2, 1.0, 0.8]}}}, "in_rev-vdW-DF2": {"apart": {"SiBr2Cl*": "Si to 1 Si", "Br*": "Br to 1 Si", "SiBrCl*": "Si to 1 Mo and 1 Si"}, "along_the_path": {"before": {"eV_against_the_top_on_the_structures_mesh": -0.02, "parting_Si2–Br3_Å": 2.48, "bonded": "Si to 1 Mo and 2 Si; Br to 1 Si (×2)"}, "top": {"eV_against_the_top_on_the_structures_mesh": 0.0, "parting_Si2–Br3_Å": 2.78, "bonded": "Si to 1 Mo and 2 Si; Br to 1 Si (×2)"}, "after": {"eV_against_the_top_on_the_structures_mesh": -0.11, "parting_Si2–Br3_Å": 3.53, "bonded": "Si to 1 Mo and 2 Si; Br to 1 Si (×2)"}}, "at_the_top": {"bonds_to_the_slab_Å": {"Si2–Mo(s)": [2.43], "Si2–Si(s)": [2.68, 2.86], "Br3–Si(s)": [2.4], "Br4–Si(s)": [2.81]}, "own_bonds_Å": {"Cl1–Si2": 2.09, "Si2–Br3": 2.78, "Si2–Br4": 2.34}, "bader_charge_e": -0.6, "bader_charges_e": {"Cl1": -0.73, "Si2": 1.25, "Br3": -0.56, "Br4": -0.56}, "work_function_eV": {"clean": 4.58, "with_it": 4.65}, "d_band_centre_of_the_bonded_atoms_when_clean_eV": -0.28, "largest_move_of_a_slab_atom_Å": 0.39, "wavenumbers_cm-1": "7i 34 44 51 97 106 129 140 171 202 354 500", "structure_Å": "Cl1 0.00 0.00 2.42; Si2 1.58 -0.77 1.29; Br3 1.02 -3.25 2.41; Br4 3.36 -0.11 2.66; Mo(s) 1.97 -1.27 -1.05; Si(s) 1.16 1.18 -0.49; Si(s) 0.67 -3.17 0.04; Si(s) 4.14 0.06 -0.03"}}, "run_times": ["a search for a fragment's poses with the learned potential PET-MAD (88 atoms): 171 s on 16 vCPUs (AMD EPYC).", "a search for a step's saddles with the learned potential PET-MAD (88 atoms): 519 s on 16 vCPUs (AMD EPYC).", "rev-vdW-DF2 search for a saddle and its ends in our DFT code, with the learned potential PET-MAD choosing the steps, 2 runs (88 atoms): 255 to 524 s each on 16 vCPUs (AMD EPYC).", "rev-vdW-DF2 relaxation of a slab in our DFT code (84 atoms): 23 s on 16 vCPUs (AMD EPYC).", "rev-vdW-DF2 single point on a slab in our DFT code, with a search for lower electronic states, 3 runs (84 to 88 atoms): 16 to 278 s each on 16 vCPUs (AMD EPYC).", "r²SCAN+rVV10 single point on a slab in our DFT code, with a search for lower electronic states, 2 runs (84 to 88 atoms): 92 to 124 s each on 16 vCPUs (AMD EPYC).", "optB88-vdW single point on a slab in our DFT code, with a search for lower electronic states, 2 runs (84 to 88 atoms): 29 to 51 s each on 16 vCPUs (AMD EPYC).", "RPBE single point on a slab in our DFT code, with a search for lower electronic states, 2 runs (84 to 88 atoms): 31 to 41 s each on 16 vCPUs (AMD EPYC).", "searches for saddles and their ends with a learned potential, and not DFT (88 atoms): 17 s on one shared H100.", "rev-vdW-DF2 force constants of an adsorbate by finite differences in our DFT code (88 atoms): 208 s on 16 vCPUs (AMD EPYC)."]}